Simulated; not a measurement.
{"formula": "AmMoO4", "space_group": "C2/c", "property": "magnetic ground state among collinear orders", "method": {"name": "r²SCAN+U (U = 2.7 eV on Mo)", "program": "dft", "known_error": "On oxides and halides with a U in our tests, it told rightly whether a magnet has a net moment or is an antiferromagnet in 158 of 184, missed measured ordered moments by 0.3 μB on average, and gave an order to 10 of 11 that really have none."}, "notes": ["The moments are spins alone, and a site's is that within a sphere whose radius is about 0.4 of its atom's shortest bond. That holds only a third to three quarters of a 4d or 5d ion's spin.", "The values with spin–orbit coupling rest on a further run, with no atom moved and the spins started along c. All the others leave it out.", "The polarisation is averaged over about 0.1 eV.", "Nearly all the compounds of Am from which the hull is built are copies of like elements' compounds, so a missing competing phase is likelier than usual.", "A partly filled 5f shell has several states in r²SCAN, and a calculation can end in one that is up to 0.1 eV per atom above the lowest, with another gap and another ranking of the magnetic orders. An order of the 5f electrons can distort a crystal far more here than it really does: in our tests it strained a cubic one by 3.5%. In our tests against measurement, r²SCAN bound trivalent americium too weakly, by about 0.8 eV for each Am atom, and tetravalent by 0.4. So it can make americium divalent where it really isn't.", "The moments on americium are the spins alone, without the orbital moment. In trivalent americium, the usual kind, the orbital moment cancels the spin, so americium may really have no moment."], "caution": "Some of these results are doubtful; see the notes after them.", "structure": {"cell": {"a": 7.126, "b": 11.197, "c": 5.125, "beta": 130.54}, "sites": [["Am", "4e", 0, 0.1316, 0.25], ["Mo", "4e", 0, 0.6004, 0.25], ["O", "8f", 0.1453, 0.293, 0.6503], ["O", "8f", 0.2336, 0.467, 0.1939]], "relaxed_in": "r²SCAN+U (U = 2.7 eV on Mo)", "starting_structure": "a guess, made by putting other elements into another crystal's structure, with its cell estimated from like compounds, by learned potentials and a fit to DFT's volumes"}, "values": {"magnetic_order": "ferromagnetic", "kind_of_order_is_decided_in_this_method": true, "net_moment_μB_per_formula_unit": 7.0, "magnetisation_T": 1.05, "site_moments_μB": {"Am": 5.47, "Mo": 0.55}, "spin_polarisation_at_fermi_level_percent": 100, "whole_band_gap_of_the_insulating_spin_eV": 3.8, "with_spin_orbit": {"sizes_of_spin_moments_μB": {"Am": 5.27, "Mo": 0.57}, "net_spin_moment_μB_per_formula_unit": 6.84}, "without_it_on_the_same_k_points": {"sizes_of_spin_moments_μB": {"Am": 5.47, "Mo": 0.55}, "net_spin_moment_μB_per_formula_unit": 7.0}, "list_of_orders_from_another_structure_or_filling": [{"order": "parallel spins", "energy_meV_per_magnetic_atom": 0}, {"order": "spins opposed in 1/4 of the Am–Mo pairs at 3.76 Å and 1/4 of the Am–Am pairs at 3.88 Å", "energy_meV_per_magnetic_atom": 15.3}, {"order": "spins opposed in half of the Am–Mo pairs at 3.76 Å and 3/4 of the Am–Am pairs at 3.88 Å", "energy_meV_per_magnetic_atom": 20}, {"order": "spins opposed in all of the Am–Mo pairs at 3.76 Å and all of the Am–Am pairs at 3.88 Å", "energy_meV_per_magnetic_atom": 21}, {"order": "Am opposed to Mo (spins opposed in all of the Am–Mo pairs at 3.76 Å and none of the Am–Am pairs at 3.88 Å) (0.4 μB on Mo)", "energy_meV_per_magnetic_atom": 57}]}, "ground_state": {"method": "r²SCAN+U", "program": "dft", "energy_above_hull_meV_per_atom": 20}, "notes_on_the_results": {"notes": ["By their coarse meshes of k-points, the list's energies can be several meV off.", "The runs in the list of orders had another structure, spin state or filling of the orbitals than the ground state, so their energies don't measure the coupling of its spins.", "The crystal's relaxation began in space group I4_1/a with 12 atoms in the primitive cell, and didn't keep that symmetry.", "Five compounds that might be among its lowest competing phases went uncalculated, so the energy above the hull may be too low.", "This is the lowest state found from 15 collinear starts. The list's distances and energies, per Am or Mo atom, are from rougher runs with fewer k-points, on the structure to which parallel spins first relaxed. With the two compared states relaxed and with the full k-points, the best other state (spins opposed in none of the Am–Mo pairs at 3.76 Å and half of Am–Am at 3.88 Å) lies 7.3 meV per Am or Mo atom higher. The list leaves out further states, from +21 up.", "Parallel spins gain 40 meV per Am or Mo atom by a distortion that changes the crystal's symmetry, to which an opposed order led, and the comparison allows for that. Much of that gain may come from another filling of the f orbitals, and not from the atoms' moves.", "The electrons with a U may settle in several states, and this is the lowest that a search found in this cell. The orbitals with a U have less symmetry than the starting structure, and the atoms were free to follow.", "It is a half-metal, with its gap in the minority spin. r²SCAN puts the filled 5f levels of americium too high and the empty ones too low, which can close a gap, and then makes its magnetic order and spin polarisation unreliable.", "A U works against bonds between atoms of Mo or W, and favours moments in their place. In our tests the U stretched the Mo–Mo pairs of four halides 0.6 to 0.7 Å beyond their measured lengths, which r²SCAN alone missed by 0.2 to 0.3. It stretched two other crystals' by 0.2, and left several as they were. In this crystal, atoms of Mo or W have moments, and their polyhedra share edges or faces. Not all such neighbours really bond. But if these do, their moments, their couplings and the gap may be false, and a form with shorter bonds may be more stable. An oxide may also seem much more stable than it is: of 36 with such moments, the U lowered the energy above the hull in 28, and by over 100 meV per atom in 11.", "The crystal comes out as a metal with its U, which suits insulators: a U favours moments, and an order of charges or orbitals that would open a gap can be missed.", "Spin–orbit coupling takes the ground state's density of states at the Fermi level from 0.04 to 0.14 per eV per atom."]}}